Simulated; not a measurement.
{"formula": "AlAs3S5Cl4", "space_group": "P2_1/m", "property": "effective masses", "method": {"name": "r²SCAN+rVV10 without spin–orbit coupling or phonons, as the bare bands' conductivity masses, averaged over each edge's carriers at 300 K", "program": "The DFT code and BoltzTraP2 26.3.1"}, "notes": ["A carrier's mass is the harmonic mean over directions.", "The distance to the next band is the least at one k-point, among the states within 0.1 eV of the edge.", "Coordinates of k are in the reciprocal axes of the conventional cell.", "The remaining notes are on the crystal's structure and ground state.", "In a crystal of molecules, the gap in r²SCAN+rVV10 was typically 35 to 45% narrower than by G₀W₀ in our tests."], "structure": {"cell": {"a": 6.28, "b": 9.796, "c": 11.435, "beta": 104.16}, "sites": [["Al", "2e", 0.0347, 0.25, 0.2229], ["As", "2e", 0.5306, 0.25, 0.5505], ["As", "4f", 0.4425, 0.5772, 0.1617], ["S", "2e", 0.3803, 0.25, 0.906], ["S", "2e", 0.8293, 0.25, 0.8339], ["S", "2e", 0.8862, 0.25, 0.6693], ["S", "4f", 0.4221, 0.0657, 0.6386], ["Cl", "2e", 0.3768, 0.25, 0.226], ["Cl", "2e", 0.9894, 0.25, 0.4019], ["Cl", "4f", 0.1082, 0.5692, 0.8728]], "relaxed_in": "r²SCAN+rVV10", "starting_structure": "a calculated one from the Materials Project"}, "values": {"electron_mass_mₑ": 3.2, "electron_masses_by_direction_mₑ": {"along a": 1.3, "along b": 7.6, "normal to the ab plane": 26}, "electron_density_of_states_mass_mₑ": 5.2, "effective_density_of_conduction_states_at_300_K_per_cm3": 3e+20, "conduction_bottom_at": "zone-boundary point k = (0.5, 0, 0)", "distance_to_the_next_conduction_band_eV": 0.0, "hole_mass_mₑ": 4.8, "hole_masses_by_direction_mₑ": {"along a": 2.4, "along b": 5.6, "normal to the ab plane": 31}, "hole_density_of_states_mass_mₑ": 7.0, "effective_density_of_valence_states_at_300_K_per_cm3": 4.6e+20, "valence_top_at": "near k = (0.49, 0.35, −0.03)", "distance_to_the_next_valence_band_eV": 0.0}, "ground_state": {"method": "r²SCAN+rVV10", "program": "dft", "energy_above_hull_meV_per_atom": 0, "magnetic_order": "none"}, "notes_on_the_results": {"on_the_method": {"known_error": "We have no test on crystals of molecules or on bands as narrow as its electrons' and holes', whose masses depend strongly on the functional, and whose real carriers often hop as small polarons."}}, "run_times": {"this_property": ["r²SCAN+rVV10 single point with band energies, 6 runs (26 atoms, 16 k-points): from 8 s (bands at 2 k-points) to 93 s (bands at 320 k-points) on 16 vCPUs (Intel Xeon), summing to 5.5 min.", "BoltzTraP2, band interpolation and Boltzmann transport (26 atoms, 8 bands, 404 irreducible k-points): 5 s on 4 vCPUs (AMD EPYC).", "Together these used 89 vCPU-minutes."]}}